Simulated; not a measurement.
{"formula": "Mn5Co4Ru", "space_group": "P4/mmm", "property": "magnetic moments under pressure", "method": {"name": "r²SCAN, from cells of slightly less and more volume with the shape and atoms relaxed, at 0 K", "program": "dft", "known_error": "In our tests of r²SCAN on three strongly magnetic metals, the net moment's fall with pressure was within 12% of the measured one in two of them, but three times too small in YFe₂, and in 29 crystals whose d ln m/d ln V was 1 or more, another meta-GGA found no magnetic order in half, and typically differed by a factor of two in the rest."}, "notes": ["r²SCAN can give V, Cr or Mn moments that are too large, or that the real metal lacks, and may then make it far too soft. In one test, on ten metals in which a third or more of the atoms were of those elements and had at least 1 μB, three bulk moduli were 24 to 43% below the measured ones, and the rest within 18%.", "The remaining notes are on the crystal's structure and ground state.", "r²SCAN puts the magnetic metals Cr, Fe and Co too low in energy beside many of their compounds, so one that has been made can seem unstable, most of all where that element is among its competing phases.", "r²SCAN can give a metal moments that are too large, or that the real one lacks, and can choose the wrong order.", "r²SCAN's large moments on Mn made several metals' volumes over 5% too large in our tests."], "values": {"log_moment_slope_with_log_volume": 0.5, "hydrostatic_bulk_modulus_GPa": 200}, "structure": {"cell": {"a": 2.863, "c": 14.515}, "sites": [["Mn", "1a", 0, 0, 0], ["Mn", "2g", 0, 0, 0.1943], ["Mn", "2g", 0, 0, 0.3889], ["Co", "2h", 0.5, 0.5, 0.0969], ["Co", "2h", 0.5, 0.5, 0.293], ["Ru", "1d", 0.5, 0.5, 0.5]], "relaxed_in": "r²SCAN", "starting_structure": "a calculated one from the Alexandria database"}, "ground_state": {"method": "r²SCAN", "program": "dft", "energy_above_hull_meV_per_atom": 57, "magnetic_order": "ferrimagnetic"}, "notes_on_the_results": {"notes": ["With 2% less and more volume (steps of 0.02 in ln V), and the shape and atoms relaxed, in the same magnetic order, the pressure changes by +4.21 and −3.78 GPa, which is a bulk modulus of 200 GPa. Each 1% of volume changes a by 0.32% and c by 0.36%.", "The integral of the spin density's size, which is 2.26 μB per atom, changes by −0.97% when squeezed and by +1.02% when stretched, so d ln m/d ln V is 0.50. The net moment changes by −0.044 and +0.053 μB per formula unit."]}, "run_times": {"this_property": ["r²SCAN relaxation in a fixed cell, 5 runs (10 atoms, 864 k-points, spin-polarised, 3 steps): 22 to 50 s each on 16 vCPUs, summing to 2.6 min."]}}